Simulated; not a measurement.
{"formula": "MgZnSe2", "space_group": "Pnma", "property": "phonon spectrum", "method": {"name": "harmonic phonons by finite displacements in r²SCAN+rVV10", "program": "The DFT code for the forces and phonopy 4.13 for the interpolation, with our own scripts for the force constants and sums", "known_error": "In our tests of r²SCAN on insulators without moments, the highest optical frequency at Γ, without any longitudinal shift, was typically 1.3% from the measured one (91 crystals) and the entropy at 298 K 1.2% (62), with nine in ten within about 6 and 4%, but one soft polar mode was 30% too low."}, "notes": ["The force constants are from frozen waves at 8 distinct wavevectors, on a superlattice that is at least 8 Å across.", "The LO–TO splitting is from Born charges and ε∞ found by perturbation theory with r²SCAN.", "The sums over the modes are given whether or not the crystal survives to each temperature, and leave out anharmonicity and thermal expansion.", "An instability between the calculated wavevectors could be missed, as could a weak one to a uniform strain.", "The Debye temperature is that of a Debye spectrum with the same mean frequency, and can lie far from the usual one, which rests on the sound waves.", "The dispersion's lines are in the reciprocal axes of the conventional cell, and run from Γ up to the wave that doubles the primitive cell. A point with * is interpolated, which is least sure for the lowest branches, and can make a real mode imaginary. At ζ = 0 the longitudinal modes have their shift for that direction. On a superlattice under 10 Å across, a low mode with * can be off by half or more, as one was in our test of HfVGe. Here the interpolation may well make the lowest modes too soft.", "A negative frequency is an imaginary one.", "Wavevectors q are in the reciprocal axes of the conventional cell.", "The remaining notes are on the crystal's structure and ground state.", "The gap in r²SCAN+rVV10 is typically 20 to 30% too narrow, by our tests."], "caution": "Some of these results are doubtful; see the notes after them.", "structure": {"cell": {"a": 10.282, "b": 4.124, "c": 10.606}, "sites": [["Mg", "4c", 0.0415, 0.25, 0.1271], ["Zn", "4c", 0.116, 0.25, 0.5494], ["Se", "4c", 0.3486, 0.25, 0.535], ["Se", "4c", 0.475, 0.25, 0.1433]], "relaxed_in": "r²SCAN+rVV10", "starting_structure": "a calculated one from the Alexandria database"}, "values": {"has_imaginary_modes": false, "highest_frequency_cm-1": 369, "optical_frequencies_at_gamma_cm-1": [30, 32, 36, 38, 45, 48, 61, 63, 66, 67, 67, 70, 84, 100, 109, 114, 133, 136, 140, 146, 147, 174, 188, 189, 195, 196, 200, 201, 206, 207, 207, 211, 218, 253, 259, 267, 269, 283, 283, 287, 288, 315, 322, 334, 369], "frequencies_at_zone_boundary_cm-1": {"q = (0, 0, 1/2)": [15, 15, 20, 20, 46, 46, 46, 46, 62, 62, 67, 67, 69, 69, 73, 73, 86, 86, 130, 130, 135, 135, 147, 147, 187, 187, 189, 189, 196, 196, 205, 205, 208, 208, 214, 214, 261, 261, 272, 272, 283, 283, 287, 287, 326, 326, 364, 364], "q = (1/2, 0, 0)": [19, 19, 29, 29, 40, 40, 43, 43, 68, 68, 69, 69, 69, 69, 77, 77, 83, 83, 110, 110, 146, 146, 157, 157, 180, 180, 189, 189, 196, 196, 203, 203, 208, 208, 231, 231, 253, 253, 277, 277, 283, 283, 287, 287, 324, 324, 352, 352], "q = (1/2, 0, 1/2)": [32, 32, 37, 37, 44, 44, 44, 44, 68, 68, 69, 69, 72, 72, 76, 76, 88, 88, 90, 90, 146, 146, 162, 162, 177, 177, 189, 189, 196, 196, 201, 201, 207, 207, 232, 232, 255, 255, 273, 273, 283, 283, 287, 287, 337, 337, 346, 346], "q = (0, 1/2, 1/2)": [43, 43, 56, 56, 62, 62, 68, 68, 77, 77, 78, 78, 79, 79, 104, 104, 125, 125, 150, 150, 155, 155, 159, 159, 178, 178, 186, 186, 199, 199, 207, 207, 217, 217, 221, 221, 235, 235, 242, 242, 303, 303, 308, 308, 322, 322, 322, 322], "q = (1/2, 1/2, 1/2)": [48, 48, 48, 48, 58, 58, 58, 58, 74, 74, 74, 74, 98, 98, 98, 98, 143, 143, 143, 143, 153, 153, 153, 153, 183, 183, 183, 183, 205, 205, 205, 205, 218, 218, 218, 218, 238, 238, 238, 238, 305, 305, 305, 305, 324, 324, 324, 324], "q = (0, 1/2, 0)": [53, 53, 56, 56, 66, 66, 71, 71, 72, 72, 76, 76, 80, 80, 101, 101, 122, 122, 148, 148, 155, 155, 161, 161, 182, 182, 185, 185, 197, 197, 208, 208, 218, 218, 221, 221, 237, 237, 240, 240, 301, 301, 304, 304, 324, 324, 326, 326], "q = (1/2, 1/2, 0)": [54, 54, 54, 54, 61, 61, 61, 61, 70, 70, 70, 70, 96, 96, 96, 96, 142, 142, 142, 142, 153, 153, 153, 153, 184, 184, 184, 184, 205, 205, 205, 205, 218, 218, 218, 218, 238, 238, 238, 238, 303, 303, 303, 303, 325, 325, 325, 325]}, "dispersion_cm-1": {"(ζ, 0, 0)": {"ζ = 0": [0, 0, 0, 30, 32, 36, 38, 45, 48, 61, 63, 67, 67, 67, 70, 84, 100, 109, 114, 133, 136, 145, 146, 147, 174, 188, 189, 195, 196, 200, 201, 206, 207, 209, 218, 222, 253, 259, 269, 283, 283, 286, 287, 288, 322, 330, 334, 369], "ζ = 1/4*": [-2, 15, 30, 31, 32, 38, 41, 46, 54, 58, 67, 67, 68, 68, 70, 82, 97, 106, 106, 114, 145, 147, 150, 155, 171, 188, 189, 195, 195, 196, 202, 204, 206, 209, 223, 229, 252, 257, 272, 283, 283, 283, 287, 288, 323, 327, 341, 364], "ζ = 1/2": [19, 19, 29, 29, 40, 40, 43, 43, 68, 68, 69, 69, 69, 69, 77, 77, 83, 83, 110, 110, 146, 146, 157, 157, 180, 180, 189, 189, 196, 196, 203, 203, 208, 208, 231, 231, 253, 253, 277, 277, 283, 283, 287, 287, 324, 324, 352, 352]}, "(0, ζ, 0)": {"ζ = 0": [0, 0, 0, 30, 32, 36, 38, 45, 48, 61, 63, 67, 67, 67, 70, 84, 100, 109, 114, 133, 136, 140, 146, 147, 174, 188, 195, 196, 200, 201, 206, 207, 207, 209, 211, 218, 253, 259, 267, 269, 283, 287, 288, 315, 317, 322, 334, 369], "ζ = 1/4*": [23, 31, 32, 48, 50, 52, 59, 63, 68, 78, 81, 82, 86, 87, 94, 101, 104, 122, 131, 139, 143, 144, 144, 151, 173, 178, 182, 200, 200, 202, 203, 203, 204, 213, 222, 224, 244, 247, 247, 257, 295, 299, 299, 314, 315, 317, 329, 348], "ζ = 1/2": [53, 53, 56, 56, 66, 66, 71, 71, 72, 72, 76, 76, 80, 80, 101, 101, 122, 122, 148, 148, 155, 155, 161, 161, 182, 182, 185, 185, 197, 197, 208, 208, 218, 218, 221, 221, 237, 237, 240, 240, 301, 301, 304, 304, 324, 324, 326, 326]}, "(0, 0, ζ)": {"ζ = 0": [0, 0, 0, 30, 32, 36, 38, 45, 48, 61, 63, 67, 67, 67, 70, 84, 100, 109, 117, 134, 136, 140, 146, 147, 174, 188, 189, 195, 196, 201, 203, 206, 207, 207, 211, 218, 253, 267, 269, 276, 283, 283, 287, 288, 315, 334, 359, 369], "ζ = 1/4*": [4, 11, 27, 27, 31, 40, 45, 47, 48, 61, 66, 67, 67, 68, 70, 84, 92, 98, 123, 134, 134, 138, 146, 147, 178, 188, 189, 195, 196, 196, 205, 206, 208, 208, 212, 217, 256, 266, 269, 274, 283, 283, 287, 287, 319, 332, 360, 368], "ζ = 1/2": [15, 15, 20, 20, 46, 46, 46, 46, 62, 62, 67, 67, 69, 69, 73, 73, 86, 86, 130, 130, 135, 135, 147, 147, 187, 187, 189, 189, 196, 196, 205, 205, 208, 208, 214, 214, 261, 261, 272, 272, 283, 283, 287, 287, 326, 326, 364, 364]}}, "density_of_states": {"bin_width_cm-1": 20, "percent_of_modes": [1, 5, 9, 12, 7, 4, 3, 9, 3, 7, 11, 5, 5, 2, 4, 5, 6, 1, 0]}, "mean_frequency_cm-1": 167, "mean_frequency_by_element_cm-1": {"Mg": 248, "Zn": 140, "Se": 140}, "debye_temperature_of_the_mean_frequency_K": 320, "widest_gap_cm-1": 9, "branch_groups": [{"branches": 24, "range_cm-1": [0, 162], "kinetic_energy_percent": {"Se": 62, "Zn": 30}}, {"branches": 24, "range_cm-1": [171, 369], "kinetic_energy_percent": {"Mg": 42, "Se": 38, "Zn": 20}}], "zero_point_energy_meV_per_atom": 31.1, "vibrational_free_energy_meV_per_atom": {"50 K": 30, "100 K": 25, "200 K": 3, "298 K": -29, "600 K": -172, "1000 K": -420}, "vibrational_entropy_J_per_K_mol_atoms": {"50 K": 5.7, "100 K": 14.0, "200 K": 27.2, "298 K": 36.2, "600 K": 53.0, "1000 K": 65.6}, "isochoric_heat_capacity_J_per_K_mol_atoms": {"50 K": 8.5, "100 K": 15.8, "200 K": 21.6, "298 K": 23.3, "600 K": 24.5, "1000 K": 24.8}, "isochoric_specific_heat_at_298_K_J_per_g_K": 0.376, "mean_on_site_force_constant_N_per_m": {"Mg": 100, "Zn": 96, "Se": 119}, "rms_displacement_along_one_axis_at_298_K_Å": null, "rms_displacement_along_one_axis_at_0_K_Å": null, "rms_displacement_by_axis_at_298_K_Å": null}, "ground_state": {"method": "r²SCAN+rVV10", "program": "dft", "energy_above_hull_meV_per_atom": 148, "magnetic_order": "none"}, "notes_on_the_results": {"notes": ["No mode is imaginary at the wavevectors that were calculated. Between them the interpolation dips to 5i cm⁻¹ in a few modes, which is probably its own error. Calculated directly at q = (1/5, 0, 0), where it gave 4i, the lowest mode is 2 cm⁻¹.", "The optical frequencies at Γ are without the shift of the longitudinal modes, which takes none above the highest.", "The zone's boundary is listed only where a wave doubles the cell. The softest mode there has 65% of its kinetic energy on Se and 25% on Zn, and moves the atoms mostly along a.", "The displacements are unsettled and may be far off, and the sums at 50 to 200 K are less sure than the rest, since they rest on the longest waves, which the interpolation makes too soft.", "The remaining notes are on the crystal's structure and ground state.", "Another structure of this formula, one from Alexandria in space group Pna2_1, lies 124 meV per atom below the crystal."]}, "run_times": {"this_property": ["r²SCAN+rVV10 single point (16 atoms, 32 k-points): 28 s on 4 vCPUs (AMD EPYC).", "r²SCAN+rVV10 single point, 73 runs: from 7 s (16 atoms, 32 k-points) to 2.6 min (80 atoms, 21 k-points) on 16 vCPUs, summing to 37 min.", "r²SCAN DFPT permittivity and Born charges with their ground state (16 atoms, 32 k-points, further k-points of its own for the field's response): 46 s on 16 vCPUs (AMD EPYC).", "phonopy, phonon spectrum and thermal properties from given force constants (16 atoms): 2 s on 4 vCPUs (AMD EPYC).", "phonopy, phonon density of states from given force constants (16 atoms): 1 s on 4 vCPUs (AMD EPYC).", "phonopy, phonon dispersion from given force constants (16 atoms): 1 s on 4 vCPUs (AMD EPYC).", "Together these used 10 vCPU-hours."]}}